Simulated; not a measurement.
{"formula": "U2Mn12P7", "space_group": "P-6", "property": "orbital make-up of the electronic states", "method": {"name": "r²SCAN, with Löwdin's projections of the states", "program": "our DFT code", "known_error": "In our tests on 61 crystals, our DFT code and VASP agreed within 0.05 eV on a centre and 1 point on a share nine times in ten, but another choice of orbitals often changes a share by 10 to 60% of itself, and typically moves a centre by 0.1 eV, or by 0.3 for an early metal's d and 0.7 for a metal's p."}, "notes": ["Our DFT code projects the states on free atoms' orbitals, made orthogonal by Löwdin's method, and our own script averages over energy, so counts and shares are approximate.", "A shell's centre is the mean energy of the middle 80% of its filled states, over all its element's atoms, and its marks are the means around their 10% and 90% points. Its count includes its share of the bonds, so a formally empty shell has one too.", "Energies are from the Fermi level, and states are counted down to −12 eV, or −17 for U 6d and P 3p. A shell may have gaps between its marks, so its centre is a mean and needn't be a level. Weight in a distant band can pull a mark far out, and the centre too.", "In reality the 5f states of U are much changed by spin–orbit coupling and by correlation, which are left out, so their figures are only a rough guide.", "Densities of states are of both spins, and are converged to about 5%, except beside narrow peaks and in dips. Those at the Fermi level are averaged over about 0.1 eV, so beside a steep edge they take in its tail.", "The rest of the states lies in shells that aren't named, such as most elements' outer s, or in no orbital, as between the atoms. Most metals' empty p shells aren't projected on, so their neighbours' counts and shares take in part of that weight.", "The d shell of U is wide enough to take in part of the neighbours' states, so its weight in the filled states and at the Fermi level can be too high.", "The remaining notes are on the crystal's structure and ground state.", "A partly filled 5f shell has several states in r²SCAN, and a calculation can end in one that is up to 0.1 eV per atom above the lowest, with another gap and another ranking of the magnetic orders. In our tests, r²SCAN's volumes for metals with moments on uranium ran from 4% too small to 7% too large.", "DFT can miss strong correlation in the 5f bands of uranium, so the real states at the Fermi level may be quite different.", "r²SCAN can give a metal moments that are too large, or that the real one lacks, and can choose the wrong order.", "r²SCAN's large moments on Mn made several metals' volumes over 5% too large in our tests."], "caution": "The crystal's structure or ground state is in some doubt; see the notes after the results.", "structure": {"cell": {"a": 9.729, "c": 3.591}, "sites": [["U", "1a", 0, 0, 0], ["U", "1d", "1/3", "2/3", 0.5], ["Mn", "3j", 0.0985, 0.389, 0], ["Mn", "3j", 0.3935, 0.2157, 0], ["Mn", "3k", 0.0494, 0.7691, 0.5], ["Mn", "3k", 0.5375, 0.1033, 0.5], ["P", "1e", "2/3", "1/3", 0], ["P", "3j", 0.0823, 0.626, 0], ["P", "3k", 0.2526, 0.0426, 0.5]], "relaxed_in": "r²SCAN", "starting_structure": "a calculated one from the Materials Project"}, "values": {"filled_shells": {"U 6d": {"electrons_per_atom": 3.1, "centre_eV": null, "lower_mark_eV": null, "upper_mark_eV": -0.6}, "U 5f": {"electrons_per_atom": 3.0, "centre_eV": -0.72, "lower_mark_eV": -2.8, "upper_mark_eV": -0.2}, "Mn 3d": {"electrons_per_atom": 5.8, "centre_eV": -2.79, "lower_mark_eV": -5.2, "upper_mark_eV": -0.8}, "P 3p": {"electrons_per_atom": 3.9, "centre_eV": -4.82, "lower_mark_eV": -6.7, "upper_mark_eV": -1.8}}, "states_at_the_fermi_level_per_eV_per_atom": 0.7, "mean_states_per_eV_per_atom_in_ranges_from_the_fermi_level": {"−1.5 to 0 eV": 0.77, "−0.3 to 0 eV": 0.65, "0 to 0.3 eV": 0.63, "0 to 1.5 eV": 0.86}, "shares_at_the_fermi_level_percent": {"Mn 3d": 53, "U 5f": 27, "U 6d": 8, "P 3p": 6, "the rest": 8}, "states_at_the_fermi_level_per_eV_per_atom_of_its_element": {"U 6d": 0.56, "U 5f": 1.94, "Mn 3d": 0.64, "P 3p": 0.12}}, "ground_state": {"method": "r²SCAN", "program": "our DFT code", "energy_above_hull_meV_per_atom": 0, "magnetic_order": "ferrimagnetic"}, "notes_on_the_results": {"notes": ["Part of U 6d lies far down, among the s bands, which pull its lower mark down to −10.2 eV, and can pull its centre too, which comes out at −3.72 eV, so neither is given as a value.", "Within 1.5 eV of the Fermi level the density of states, per eV and atom and averaged over about 0.1 eV, is highest (1.36) at +1.25 eV. Within 1.5 eV of the Fermi level it is lowest (0.56) at −1.20 eV.", "The remaining notes are on the crystal's structure and ground state.", "The ground state's moments on uranium are the spins alone, without the orbital moments that spin–orbit coupling brings. The real moments on uranium, and their order, may be quite different, and in many such metals they vanish."]}, "run_times": {"this_property": ["Our DFT code, r²SCAN single point with density of states (21 atoms, 250 k-points, 1,152-point k-mesh for the density of states, spin-polarised): 4.5 min on 16 vCPUs (AMD EPYC)."]}}